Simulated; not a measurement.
{"formula": "YMgCuP2", "space_group": "P3m1", "property": "Seebeck coefficient against doping and temperature", "of": {"carriers": "holes"}, "method": {"name": "Boltzmann equation at a constant relaxation time, on HSE06's bands with spin–orbit coupling, as our own script fitted them to its levels and r²SCAN's", "program": "The DFT code and BoltzTraP2 26.3.1", "known_error": "In our tests on 16 doped crystals with gaps under 1 eV in r²SCAN, it missed 66 measured coefficients by 20 μV/K in the median, and nine in ten by under 70."}, "notes": ["BoltzTraP2 interpolated the bands from 491 k-points that symmetry leaves distinct, and misses further points near the edges by about 1 meV.", "Each mass is that of one parabolic band with as many holes and the same conductivity or Seebeck coefficient. Those are of the holes alone, and count the undoped crystal's own among them.", "The values without an axis are for grains of all orientations side by side.", "While one sign of carrier conducts, the coefficient depends on how the relaxation time changes with energy, and not on its length. The second set of values has scattering in proportion to the density of states, which in doped crystals missed measurements by more, nearly always falling short, and sometimes had the wrong sign.", "Doping only moves the Fermi level in the static crystal's bands, which is crude at 10²¹ per cm³. Phonon drag and polarons are left out, and whether the crystal can be so doped or so heated isn't calculated."], "caution": "Some of these results are doubtful; see the notes after them.", "structure": {"cell": {"a": 4.022, "c": 6.752}, "sites": [["Y", "1a", 0, 0, 0], ["Mg", "1b", "1/3", "2/3", 0.3996], ["Cu", "1c", "2/3", "1/3", 0.6759], ["P", "1b", "1/3", "2/3", 0.767], ["P", "1c", "2/3", "1/3", 0.2575]], "relaxed_in": "r²SCAN", "starting_structure": "a calculated one, made by putting other elements into a structure from the Materials Project or the Crystallography Open Database and relaxing it with the learned potential PET-OMat"}, "values": {"net_doping_per_cm3": [1e+18, 1e+19, 1e+20, 1e+21], "seebeck_coefficient_microvolt_per_K": {"300 K": [431, 238, 82, 27], "600 K": [520, 326, 147, 54], "900 K": [305, 376, 198, 80]}, "seebeck_coefficient_with_scattering_by_density_of_states_microvolt_per_K": {"300 K": [377, 190, 48, 1], "600 K": [465, 271, 96, 8], "900 K": [399, 317, 135, 20]}, "seebeck_coefficient_by_axis_microvolt_per_K": {"a": {"300 K": [431, 238, 82, 27], "600 K": [520, 325, 146, 53], "900 K": [319, 376, 196, 78]}, "c": {"300 K": [431, 238, 84, 29], "600 K": [523, 330, 152, 61], "900 K": [224, 381, 207, 91]}}, "conductivity_over_relaxation_time_1e18_per_ohm_m_s": {"300 K": [0.088, 0.87, 8.0, 52], "600 K": [0.081, 0.8, 7.5, 52], "900 K": [0.14, 0.74, 7.0, 51]}, "conductivity_over_relaxation_time_by_axis_1e18_per_ohm_m_s": {"a": {"300 K": [0.11, 1.1, 10, 66], "600 K": [0.11, 1.0, 9.7, 65], "900 K": [0.17, 0.96, 8.9, 64]}, "c": {"300 K": [0.035, 0.35, 3.3, 25], "600 K": [0.033, 0.33, 3.1, 25], "900 K": [0.063, 0.31, 3.0, 25]}}, "undoped_seebeck_coefficient_microvolt_per_K": {"600 K": 121, "900 K": 71}, "undoped_seebeck_coefficient_with_scattering_by_density_of_states_microvolt_per_K": {"600 K": 447, "900 K": 314}, "undoped_seebeck_coefficient_by_axis_microvolt_per_K": {"a": {"600 K": 177, "900 K": 95}, "c": {"600 K": -129, "900 K": -43}}, "undoped_conductivity_over_relaxation_time_1e18_per_ohm_m_s": {"600 K": 0.0051, "900 K": 0.11}, "undoped_conductivity_over_relaxation_time_by_axis_1e18_per_ohm_m_s": {"a": {"600 K": 0.0062, "900 K": 0.14}, "c": {"600 K": 0.0028, "900 K": 0.056}}, "undoped_carriers_of_each_sign_per_cm3": {"600 K": 3.7e+16, "900 K": 8.8e+17}, "fermi_level_below_the_valence_band_top_eV": {"300 K": [-0.06, 0.0, 0.12, 0.45], "600 K": [-0.18, -0.06, 0.1, 0.43], "900 K": [-0.3, -0.15, 0.06, 0.42]}, "conductivity_mass_in_electron_masses": {"300 K": [0.32, 0.32, 0.35, 0.54], "600 K": [0.35, 0.35, 0.37, 0.54], "900 K": [0.38, 0.38, 0.41, 0.55]}, "seebeck_mass_in_electron_masses": {"300 K": [0.62, 0.62, 0.62, 0.91], "600 K": [0.62, 0.63, 0.64, 0.92], "900 K": [0.66, 0.66, 0.68, 0.93]}, "highest_power_factor_over_relaxation_time_1e10_W_per_m_K2_s": {"300 K": 6.2, "600 K": 16, "900 K": 33}, "doping_at_that_power_factor_per_cm3": {"300 K": 4e+19, "600 K": 1e+20, "900 K": 1e+21}, "seebeck_coefficient_at_that_power_factor_microvolt_per_K": {"300 K": 140, "600 K": 140, "900 K": 80}, "with_a_coefficient_of_at_least_100_microvolt_per_K": {"highest_power_factor_over_relaxation_time_1e10_W_per_m_K2_s": {"900 K": 31}, "doping_at_that_power_factor_per_cm3": {"900 K": 5e+20}, "seebeck_coefficient_at_that_power_factor_microvolt_per_K": {"900 K": 100}}, "gap_of_these_bands_eV": 0.77}, "ground_state": {"method": "r²SCAN", "program": "dft", "energy_above_hull_meV_per_atom": 0, "magnetic_order": "none"}, "notes_on_the_results": {"notes": ["The bands are r²SCAN's, corrected by a fit to HSE06's own levels at 60 k-points. Near the edges the fit misses a point that is left out of it by about 2 meV, on average.", "The bands have a gap of 0.77 eV, against a gap of 0.38 eV in r²SCAN with spin–orbit coupling.", "Within 0.3 eV of their top, the valence bands have maxima at Γ (one valley, shared by 2 bands).", "The undoped crystal's own electrons and holes change the coefficient by 10 μV/K or more up to 10¹⁸ per cm³ at 900 K, and the second set's often at heavier doping and lower temperature too. Those values hang on the gap, and on giving electrons and holes the same relaxation time.", "The undoped values hang on the gap, and the coefficient above all on the assumption that electrons and holes have the same relaxation time. At 600 K they hold only for a perfect crystal, since a real one's defects can outnumber so few carriers. At 300 K the gap is too wide for the sums to give them.", "The highest power factor is sought among the dopings of 10¹⁷ to 10²¹ per cm³ that give the coefficient the carriers' own sign, and leave the Fermi level within 0.5 eV of the gap. At 900 K it is still rising at one of those limits. At 900 K its coefficient is under 100 μV/K in size, so the carriers' own conduction of heat would leave a poor thermoelectric.", "The remaining notes are on the crystal's structure and ground state.", "In r²SCAN, a gap as narrow as this crystal's is often half the real one, or less."]}, "run_times": {"this_property": ["r²SCAN+SOC single point with band energies, 3 runs (5 atoms, 243 k-points): from 8 s (bands at 54 k-points) to 15 s (bands at 233 k-points) on 16 vCPUs (AMD EPYC), summing to 38 s.", "r²SCAN+SOC single point with band energies, 4 runs (5 atoms, 243 k-points): from 31 s (bands at 12 k-points) to 51 s (bands at 37 k-points) on 4 vCPUs (Intel Xeon), summing to 2.7 min.", "Gaussian-process model of a hybrid's correction to the bands, 3 runs: 1 to 2 s each on 4 vCPUs (AMD EPYC), summing to 4 s.", "HSE06+SOC single point with band energies, 2 runs (5 atoms, 75 k-points, light settings): 64 s (bands at 20 k-points) and 71 s (bands at 28 k-points) on 16 vCPUs (AMD EPYC).", "BoltzTraP2, band interpolation and Boltzmann transport (5 atoms, 8 bands, 491 irreducible k-points): 25 s on 4 vCPUs (AMD EPYC).", "BoltzTraP2, band interpolation and search for valleys (5 atoms, 8 bands, 491 irreducible k-points): 26 s on 4 vCPUs (AMD EPYC).", "Together these used 60 vCPU-minutes."]}}